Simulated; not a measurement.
{"material": "amorphous Zn₄₀Sn₂₃Al₂₁In₁₆ oxide", "family": "amorphous oxide semiconductors", "design": {"base": "Zn", "second": "Al", "second_percent": 21, "third": "Sn", "third_percent": 23, "fourth": "In", "fourth_percent": 16}, "nominal_atomic_percent": {"Al": 8.7, "In": 6.63, "O": 58.59, "Sn": 9.52, "Zn": 16.56}, "method": "One cell of this glass, which learned potentials quenched from the melt and DFT then relaxed. One cell's values scatter about the glass's. Springs kept the hot anions from pairing. So fast a quench leaves more disorder than a real glass has, and the composition may really crystallise or unmix. VASP then calculated the cells in r²SCAN+rVV10 at one k-point, without spin. A cell counts as relaxed if no force is over 0.15 eV/Å. A learned potential proposes how the ions follow a strain or a field, and directions in which it slides are pinned. That can leave one cell's modulus a fifth too high. The moduli are Voigt's averages, an upper bound. Neighbours are counted within 1.32 times the cation's usual distance to its three nearest anions, and their means are over the cations. The mean bond length averages each kind of bond's median. The formation energy is from the elements' crystals and molecules, whose runs had their own cutoff and k-meshes, with no correction. The electrons' responses are plain r²SCAN's. ε∞ is from our DFT code, by perturbation theory on a 3×3×3 mesh, with the cells as VASP had relaxed them. The ions' part of κ is VASP's, with Born charges from a finite field at one k-point. The spectrum is VASP's, of independent electrons on a 3×3×3 mesh, with the empty bands raised by HSE06's shift. Tauc's line is fitted where α is 30,000 to 200,000 per cm, and no gap is given where it ends well below the cells' lowest transitions. The index is at 633 nm, from our DFT code's ε∞, with that spectrum's dispersion.", "check_against_measurements": {"summary": "Against measurements on dense films and bulk glasses of oxides and oxynitrides, this method's mean error, and its root-mean-square error in a change, were: density 1% low and 5% (45 cases); Young's modulus 18% low and 21% (29 cases); index 1% high and 3% (34 cases); dielectric constant κ 3% low and 37% (76 cases); Tauc gap 13% low and 23% (31 cases, and 1 with no value). Over amorphous materials of all sorts, they were 1% high and 2% for 50 bond lengths, and 1% high and 13% for 53 coordination numbers. No formation energy or thermal conductivity was compared. Those cases had ε∞ from VASP's finite field at one k-point, so the index and κ with our DFT code's ε∞ haven't been compared with measurements.", "properties": {"density": {"bar": "met", "least_change_taken_as_resolved": "12%"}, "Young's modulus": {"bar": "missed, with an error in a change of 21% (23% among films), against a bar of 11% and 64% for predicting no change", "least_change_taken_as_resolved": "26%"}, "refractive index": {"bar": "missed, with an error in a change of 4.1% among films, against a bar of 3.5% and 19% for predicting no change", "least_change_taken_as_resolved": "7%"}, "dielectric constant κ": {"bar": "missed, with an error in a change of 37% (45% among films), against a bar of 15% and 90% for predicting no change", "least_change_taken_as_resolved": "57%"}, "mean bond length": {"bar": "missed, with an error in a change of 2.7% among films, against a bar of 2% and 22% for predicting no change", "least_change_taken_as_resolved": "4%"}, "mean coordination number": {"bar": "missed, with an error in a change of 13% (15% among films), against a bar of 10% and 69% for predicting no change", "least_change_taken_as_resolved": "17%"}}}, "atoms_in_the_cell": {"Al": 9, "In": 7, "O": 59, "Sn": 9, "Zn": 17}, "density_g_per_cm3": 5.681, "youngs_modulus_gpa": 125.001, "mean_coordination": 5.024, "mean_bond_length_angstrom": 2.014, "formation_energy_ev_per_atom": -2.025, "static_dielectric_constant": 12.447, "refractive_index": 2.022, "bulk_modulus_gpa": 114.502, "shear_modulus_gpa": 47.419, "electronic_dielectric_constant": 3.926, "hse06_gap_between_levels_at_gamma_ev": 2.791, "failures": [], "structure_from_the_learned_potential": {"cubic_cell_side_angstrom": 10.723, "positions_angstrom": {"Al": [[9.133, 10.033, 8.954], [7.363, 4.102, 3.353], [6.898, 1.054, 10.641], [1.975, 6.671, 4.227], [3.671, 2.912, 7.955], [9.994, 2.82, 6.248], [10.722, 9.1, 3.005], [5.171, 10.651, 1.581], [7.385, 6.296, 5.172]], "In": [[2.201, 2.211, 5.388], [1.211, 3.07, 10.501], [1.526, 0.592, 8.145], [3.27, 5.699, 10.192], [2.313, 9.473, 5.267], [5.946, 6.68, 1.906], [2.687, 8.077, 1.69]], "O": [[7.794, 4.963, 9.278], [9.526, 9.828, 7.094], [0.551, 1.532, 6.459], [7.8, 8.78, 8.485], [3.004, 0.46, 4.374], [8.79, 3.294, 2.239], [3.153, 8.003, 3.864], [4.11, 9.045, 6.139], [3.383, 1.268, 7.086], [1.43, 4.865, 9.431], [1.657, 7.215, 0.104], [5.607, 10.12, 3.352], [9.911, 9.103, 10.277], [7.459, 5.31, 6.7], [1.442, 9.284, 7.238], [1.362, 6.818, 5.853], [4.266, 1.339, 2.212], [2.809, 6.952, 8.397], [2.911, 5.221, 4.078], [3.956, 2.911, 4.329], [7.904, 0.548, 9.375], [3.022, 3.736, 0.871], [6.696, 2.596, 4.111], [0.261, 9.35, 4.776], [7.0, 0.088, 1.423], [9.469, 5.91, 0.802], [8.859, 7.447, 5.771], [4.255, 9.285, 1.03], [0.74, 1.518, 1.179], [10.532, 4.363, 6.799], [9.648, 10.721, 2.788], [9.22, 8.276, 2.484], [4.993, 9.344, 8.608], [8.484, 5.374, 4.015], [2.044, 10.053, 9.806], [5.128, 0.823, 10.554], [6.242, 7.714, 6.103], [1.379, 9.744, 2.072], [5.934, 0.679, 5.893], [10.473, 6.871, 8.231], [0.74, 7.176, 3.064], [6.798, 2.778, 0.085], [5.472, 6.678, 9.108], [6.716, 7.742, 3.551], [9.556, 2.099, 4.678], [8.556, 2.419, 7.151], [6.836, 4.842, 1.767], [4.504, 4.036, 9.238], [2.497, 2.211, 9.165], [8.052, 10.06, 4.84], [6.016, 5.242, 4.333], [4.02, 6.424, 1.311], [7.025, 8.053, 0.758], [9.821, 3.301, 10.247], [10.441, 0.637, 9.163], [2.776, 3.878, 6.675], [5.377, 3.322, 6.953], [1.335, 2.571, 3.447], [4.652, 5.816, 6.818]], "Sn": [[8.242, 4.206, 0.403], [4.419, 4.552, 5.361], [5.119, 1.256, 4.13], [10.174, 1.972, 2.77], [4.479, 7.642, 7.552], [7.682, 9.552, 2.913], [6.095, 4.937, 8.161], [7.716, 8.983, 6.498], [10.643, 8.038, 6.567]], "Zn": [[2.835, 3.814, 2.741], [6.414, 8.305, 9.71], [6.975, 2.332, 6.139], [1.59, 8.276, 9.143], [9.13, 5.366, 7.712], [5.09, 8.466, 4.459], [0.45, 10.466, 0.25], [4.681, 2.803, 0.219], [3.893, 10.135, 10.014], [4.77, 10.668, 7.169], [9.791, 0.224, 5.344], [2.305, 0.841, 2.46], [1.451, 5.314, 7.396], [0.143, 6.141, 10.159], [9.685, 6.287, 2.864], [8.917, 7.814, 0.492], [9.109, 2.09, 8.944]]}}, "structure_relaxed_by_dft": {"cubic_cell_side_angstrom": 10.682, "positions_angstrom": {"Al": [[9.098, 10.006, 8.909], [7.337, 4.087, 3.353], [6.857, 1.061, 10.572], [1.972, 6.648, 4.212], [3.671, 2.891, 7.927], [9.962, 2.835, 6.217], [0.004, 9.062, 2.988], [5.152, 10.604, 1.548], [7.351, 6.305, 5.142]], "In": [[2.19, 2.205, 5.359], [1.214, 3.023, 10.446], [1.524, 0.569, 8.116], [3.258, 5.662, 10.154], [2.304, 9.44, 5.239], [5.914, 6.657, 1.936], [2.674, 8.03, 1.674]], "O": [[7.788, 4.955, 9.239], [9.481, 9.824, 7.063], [0.547, 1.543, 6.447], [7.766, 8.754, 8.447], [3.01, 0.458, 4.341], [8.751, 3.284, 2.23], [3.16, 7.967, 3.843], [4.085, 9.019, 6.129], [3.368, 1.261, 7.038], [1.431, 4.803, 9.365], [1.626, 7.128, 0.13], [5.585, 10.059, 3.315], [9.884, 9.054, 10.21], [7.423, 5.301, 6.668], [1.427, 9.263, 7.202], [1.355, 6.818, 5.831], [4.265, 1.343, 2.178], [2.788, 6.927, 8.378], [2.899, 5.195, 4.082], [3.954, 2.893, 4.305], [7.866, 0.554, 9.31], [2.992, 3.727, 0.864], [6.677, 2.569, 4.091], [0.254, 9.332, 4.751], [6.977, 0.121, 1.404], [9.42, 5.88, 0.808], [8.804, 7.454, 5.757], [4.242, 9.23, 1.012], [0.752, 1.504, 1.178], [10.499, 4.384, 6.743], [9.621, 10.676, 2.729], [9.193, 8.235, 2.468], [4.986, 9.312, 8.594], [8.461, 5.347, 4.018], [1.996, 9.973, 9.781], [5.096, 0.803, 10.491], [6.208, 7.689, 6.108], [1.393, 9.7, 2.071], [5.95, 0.629, 5.873], [10.448, 6.876, 8.215], [0.741, 7.158, 3.052], [6.752, 2.783, 0.051], [5.46, 6.655, 9.099], [6.721, 7.688, 3.585], [9.518, 2.113, 4.653], [8.532, 2.432, 7.128], [6.808, 4.829, 1.767], [4.485, 4.02, 9.203], [2.549, 2.147, 9.165], [8.042, 10.029, 4.782], [5.994, 5.22, 4.308], [4.007, 6.381, 1.319], [6.996, 8.069, 0.818], [9.793, 3.294, 10.235], [10.406, 0.656, 9.139], [2.77, 3.858, 6.657], [5.366, 3.286, 6.94], [1.324, 2.58, 3.436], [4.632, 5.792, 6.8]], "Sn": [[8.196, 4.19, 0.405], [4.411, 4.527, 5.343], [5.105, 1.23, 4.113], [10.135, 1.965, 2.751], [4.459, 7.616, 7.541], [7.65, 9.503, 2.867], [6.078, 4.92, 8.14], [7.648, 9.008, 6.462], [10.585, 8.031, 6.535]], "Zn": [[2.817, 3.817, 2.726], [6.396, 8.291, 9.708], [6.959, 2.312, 6.114], [1.483, 8.201, 9.128], [9.095, 5.374, 7.67], [5.066, 8.425, 4.455], [0.428, 10.422, 0.273], [4.619, 2.762, 0.217], [3.836, 10.092, 9.96], [4.761, 10.634, 7.166], [9.758, 0.248, 5.328], [2.311, 0.837, 2.429], [1.468, 5.316, 7.358], [0.135, 6.028, 10.135], [9.655, 6.254, 2.858], [8.89, 7.775, 0.485], [9.079, 2.104, 8.914]]}}, "run_times": ["r²SCAN response to a field in our DFT code, 4 runs (97 to 104 atoms): 27 to 31 s each on one H100."]}